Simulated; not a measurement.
{"formula": "Ca2Pt4Zn3Ga", "space_group": "P-4m2", "property": "optical response and colour of a metal", "method": {"name": "r²SCAN", "program": "dft", "known_error": "In our tests on 21 metals, its reflectance near 633 nm missed the measured one by 4 percentage points in the median, but by 19 to 28 in copper, TiN and AuAl₂, and in an earlier test by 38 in VN."}, "notes": ["The spectrum is that of independent particles, without local fields or spin–orbit coupling. The free electrons' damping isn't calculated, but taken as 0.1 eV. The transitions between bands are smeared by 0.1 eV, and their lifetimes, which would smooth peaks and dips, are left out.", "A reflectance is a flat surface's at normal incidence, and the colour is that of its mirror reflection in daylight. They and ε are means over polarisations. The film is free-standing and has that mean ε, and the sunlight is AM1.5G. The sphere is far smaller than the wavelength, and a value for a range is a mean over photon energy.", "The lowest plasmon is taken as the first energy at which ε₁ rises through zero with an ε₂ under 2, or under 5 if that zero is sharp. The strongest peak of energy loss can lie far higher. Over 8 eV ε₁ often grazes zero, so the plasmon can be many eV wide, and another zero could have counted. Its energy hasn't been tested against measurement."], "values": {"unscreened_plasma_energy_of_free_electrons_eV": 4.49, "least_unscreened_plasma_energy_over_polarisations_eV": 3.78, "polarisation_of_plasmon_and_onset": "across c", "lowest_plasmon_eV": 10.43, "interband_onset_eV": null, "reflectance_percent": {"450 nm": 56, "550 nm": 65, "633 nm": 66, "650 nm": 67}, "permittivity_at_633_nm": {"ε1": -11, "ε2": 18}, "interband_ε2": {"0.5 eV": 60, "0.75 eV": 45, "1 eV": 43, "1.25 eV": 35, "1.5 eV": 27, "2 eV": 17, "3 eV": 8.8, "5 eV": 4.8}, "plasmonic_quality_−ε1/ε2_at_633_nm": 0.62, "colour_CIELAB": {"L*": 84, "a*": -1, "b*": 8, "C*": 8}, "sunlight_absorbed_by_an_opaque_piece_percent": 34, "daylight_through_a_10_nm_film_percent": 28, "width_of_hyperbolic_range_eV": 0.0, "absorption_of_a_small_sphere_in_water_um2_per_um3": {"400 to 700 nm": 22, "700 to 1350 nm": 4.4}, "mean_interband_ε2_from_800_to_2500_nm": 40}, "structure": {"cell": {"a": 4.179, "c": 10.578}, "sites": [["Ca", "2g", 0, 0.5, 0.2392], ["Pt", "1a", 0, 0, 0], ["Pt", "1b", 0.5, 0.5, 0], ["Pt", "2g", 0, 0.5, 0.6334], ["Zn", "1c", 0.5, 0.5, 0.5], ["Zn", "2g", 0, 0.5, 0.8666], ["Ga", "1d", 0, 0, 0.5]], "relaxed_in": "r²SCAN", "starting_structure": "a calculated one from the Alexandria database"}, "ground_state": {"method": "r²SCAN", "program": "dft", "energy_above_hull_meV_per_atom": 38, "magnetic_order": "none"}, "notes_on_the_results": {"notes": ["The free electrons' plasma energy is 4.49 eV (4.8 across c and 3.8 along c). The plasmon is given for light polarised across c, where the crystal conducts best. That polarisation's ε₁ first rises through zero at 5.80 eV, but with an ε₂ of 4.1 that is too damped to count as a plasmon. With such a loss a zero counts only if its width is under a fifth of its energy, and this one's width is more than that energy. The lowest zero that is sharp, or has little loss, is the plasmon at 10.43 eV.", "For light polarised across c, the ε₂ of the transitions between bands is already over 1 at 0.3 eV, the lowest energy that is looked at, so no onset is given. A clear window, in which it stays under 1 just above the plasmon, is looked for only where the plasmon lies under 5 eV.", "At 633 nm, by axis, ε is −7.2 + 19i across c and −19 + 16i along c. Depending on the polarisation, it reflects 61% across c and 77% along c, a contrast of 16 points.", "The absorption of a small sphere of it in water has no strong, clear peak between 0.5 and 5 eV, but rises to 90 μm² per μm³ by 5 eV. The sphere's plasmon needs ε₁ near −3.5 and a small ε₂.", "From 4.05 eV to 4.65 eV, ε₁ is negative for one polarisation and positive for another, and that is the widest of several such stretches. But to count as hyperbolic it has to be larger in size than ε₂ in both, and no such range is 0.05 eV wide. Within that stretch it comes nearest at 4.36 eV, where ε is −2.3 + 4.9i across c and 0.97 + 6.8i along c."]}, "run_times": {"this_property": ["r²SCAN single point with independent-particle optics (10 atoms, 324 k-points, 162-point k-mesh for the optics, 159 bands, k·p interpolation between the k-points): 2.1 min on 4 vCPUs (AMD EPYC)."]}}